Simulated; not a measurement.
{"formula": "Ag3PuBr7", "space_group": "Cm", "property": "effective masses", "method": {"name": "r²SCAN+rVV10 without spin–orbit coupling or phonons, as the bare bands' conductivity masses, averaged over each edge's carriers at 300 K", "program": "The DFT code and BoltzTraP2 26.3.1"}, "notes": ["A carrier's mass is the harmonic mean over directions.", "The distance to the next band is the least at one k-point, among the states within 0.1 eV of the edge.", "The moments are held in their order, which a real crystal may have lost at 300 K. Another order, even of nearly the same energy, can halve or double a heavy mass.", "Values are capped at 50 mₑ. A heavier mass is only rough, and the interpolation's noise can make it far too light.", "In reality an actinide's 5f bands are much changed by spin–orbit coupling and by correlation, which are left out, so the figures for any edge that is made of them are only a rough guide.", "The remaining notes are on the crystal's structure and ground state.", "A partly filled 5f shell has several states in r²SCAN, and a calculation can end in one that is up to 0.1 eV per atom above the lowest, with another gap and another ranking of the magnetic orders.", "r²SCAN puts the filled 5f levels of plutonium too high and the empty ones too low, so the real gap may be much wider than r²SCAN's, as it was by 1.5 to 2 eV in our tests of three dioxides.", "The ground state's two gaps alone don't show whether spin–orbit coupling has inverted the bands.", "r²SCAN+rVV10 can choose the wrong magnetic order, or give one to a crystal that really has none."], "caution": "Some of these results are doubtful; see the notes after them.", "structure": {"cell": {"a": 11.068, "b": 9.657, "c": 6.567, "beta": 77.11}, "sites": [["Ag", "2a", 0, 0, 0], ["Ag", "4b", 0.2002, 0.2802, 0.8513], ["Pu", "2a", 0.6996, 0, 0.3634], ["Br", "2a", 0.2313, 0, 0.8319], ["Br", "2a", 0.5556, 0, 0.0701], ["Br", "2a", 0.8563, 0, 0.6448], ["Br", "4b", -0.1491, 0.2123, 0.1548], ["Br", "4b", 0.0525, 0.2924, 0.566]], "relaxed_in": "r²SCAN+rVV10", "starting_structure": "a calculated one from the Alexandria database"}, "values": {"electron_mass_mₑ": 24, "electron_masses_by_direction_mₑ": {"along b": 16, "at 8° from c": 18, "at 8° from the normal to the bc plane": "over 50"}, "electron_density_of_states_mass_mₑ": 12, "effective_density_of_conduction_states_at_300_K_per_cm3": 1.1e+21, "distance_to_the_next_conduction_band_of_its_spin_eV": 0.14, "hole_mass_mₑ": 3.1, "hole_masses_by_direction_mₑ": {"at 23° from c": 2.1, "along b": 2.5, "at 2° from [10−1]": 8.9}, "hole_density_of_states_mass_mₑ": 5.5, "effective_density_of_valence_states_at_300_K_per_cm3": 3.3e+20, "distance_to_the_next_valence_band_of_its_spin_eV": 0.01}, "ground_state": {"method": "r²SCAN+rVV10", "program": "dft", "energy_above_hull_meV_per_atom": 61, "magnetic_order": "antiferromagnetic"}, "notes_on_the_results": {"notes": ["Electrons: 15.8 mₑ along b, 18.0 at 8° from c and 110 at 8° from the normal to the bc plane, with a harmonic mean of 23.5. Their density-of-states mass, with all bands and valleys, is 12.4 mₑ. At the edge's own wavevector, the next band of its spin lies 0.25 eV higher. Among the states within 0.1 eV of the edge, that vertical distance falls to about 0.14 eV.", "The gap of these bands, 0.23 eV, is well under HSE06's, 1.11, so their edges may be other states than the real ones, or have other shapes.", "The magnetic cell is twice as large as the crystal's primitive cell. That folds the bands, so the next band can be the same one, brought from another wavevector.", "The remaining notes are on the crystal's structure and ground state.", "The crystal's relaxation moved far from the starting structure.", "The ground state's moments on plutonium are the spins alone, without the orbital moments that spin–orbit coupling brings. The real moments on plutonium, and their order, may be quite different, or they may vanish."], "on_the_method": {"known_error": "We have no test on magnets or on bands as narrow as its electrons' and holes', whose masses depend strongly on the functional, and whose real carriers often hop as small polarons."}}, "run_times": {"this_property": ["r²SCAN+rVV10 single point with band energies, 8 runs (22 atoms, 60 k-points, spin-polarised): from 3.1 min to 11 min (both of those: bands at 160 k-points) on 16 vCPUs, summing to 53 min.", "BoltzTraP2, band interpolation and Boltzmann transport (22 atoms, 14 bands, 565 irreducible k-points): 12 s on 4 vCPUs (Intel Xeon).", "Together these used 14 vCPU-hours."]}}